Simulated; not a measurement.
{"material": "amorphous Si₅₅Ca₂₇Zr₁₈ oxide", "family": "silicate glasses and oxynitrides", "design": {"base": "Si", "second": "Zr", "second_percent": 18, "third": "Ca", "third_percent": 27, "fourth": null, "fourth_percent": 0, "nitrogen": 0}, "nominal_atomic_percent": {"Ca": 9.89, "O": 63.37, "Si": 20.15, "Zr": 6.59}, "method": "One cell of this glass, which learned potentials quenched from the melt and DFT then relaxed. One cell's values scatter about the glass's. Springs kept the hot anions from pairing. So fast a quench leaves more disorder than a real glass has, and the composition may really crystallise or unmix. VASP then calculated the cells in r²SCAN+rVV10 at one k-point, without spin. A cell counts as relaxed if no force is over 0.15 eV/Å. A learned potential proposes how the ions follow a strain or a field, and directions in which it slides are pinned. That can leave one cell's modulus a fifth too high. The moduli are Voigt's averages, an upper bound. Neighbours are counted within 1.32 times the cation's usual distance to its three nearest anions, and their means are over the cations. The mean bond length averages each kind of bond's median. The formation energy is from the elements' crystals and molecules, whose runs had their own cutoff and k-meshes, with no correction. The electrons' responses are plain r²SCAN's. The spectrum is of independent electrons on a finer mesh, with the empty bands raised by HSE06's shift. Tauc's line is fitted where α is 30,000 to 200,000 per cm, and no gap is given where it ends well below the cells' lowest transitions. The index is at 633 nm, from ε∞ in a finite field, with that spectrum's dispersion.", "check_against_measurements": {"summary": "Against measurements on dense films and bulk glasses of oxides and oxynitrides, this method's mean error, and its root-mean-square error in a change, were: density 1% low and 5% (45 cases); Young's modulus 18% low and 21% (29 cases); index 1% high and 3% (34 cases); dielectric constant κ 3% low and 37% (76 cases); Tauc gap 13% low and 23% (31 cases, and 1 with no value). Over amorphous materials of all sorts, they were 1% high and 2% for 50 bond lengths, and 1% high and 13% for 53 coordination numbers. No formation energy or thermal conductivity was compared.", "properties": {"density": {"bar": "met", "least_change_taken_as_resolved": "12%"}, "Young's modulus": {"bar": "missed, with an error in a change of 21% (23% among films), against a bar of 11% and 64% for predicting no change", "least_change_taken_as_resolved": "26%"}, "refractive index": {"bar": "missed, with an error in a change of 4.1% among films, against a bar of 3.5% and 19% for predicting no change", "least_change_taken_as_resolved": "7%"}, "dielectric constant κ": {"bar": "missed, with an error in a change of 37% (45% among films), against a bar of 15% and 90% for predicting no change", "least_change_taken_as_resolved": "57%"}, "Tauc gap": {"bar": "missed, with an error in a change of 23%, against a bar of 9% and 39% for predicting no change", "least_change_taken_as_resolved": "26%"}, "mean bond length": {"bar": "missed, with an error in a change of 2.7% among films, against a bar of 2% and 22% for predicting no change", "least_change_taken_as_resolved": "4%"}, "mean coordination number": {"bar": "missed, with an error in a change of 13% (15% among films), against a bar of 10% and 69% for predicting no change", "least_change_taken_as_resolved": "17%"}}}, "atoms_in_the_cell": {"Ca": 10, "O": 64, "Si": 20, "Zr": 7}, "density_g_per_cm3": 3.014, "youngs_modulus_gpa": 72.572, "mean_coordination": 4.784, "mean_bond_length_angstrom": 1.959, "formation_energy_ev_per_atom": -3.219, "static_dielectric_constant": 7.847, "refractive_index": 1.666, "tauc_gap_ev": 5.756, "bulk_modulus_gpa": 56.99, "shear_modulus_gpa": 28.177, "electronic_dielectric_constant": 2.722, "hse06_gap_between_levels_at_gamma_ev": 5.666, "failures": [], "structure_from_the_learned_potential": {"cubic_cell_side_angstrom": 11.334, "positions_angstrom": {"Ca": [[10.153, 1.593, 8.932], [1.372, 3.819, 4.522], [5.482, 1.622, 8.141], [0.957, 1.769, 1.855], [5.951, 5.003, 2.883], [9.175, 5.699, 4.619], [0.951, 9.615, 8.516], [9.285, 5.474, 8.793], [6.454, 7.839, 0.044], [0.557, 4.453, 11.209]], "O": [[3.295, 9.847, 7.369], [0.005, 8.369, 6.474], [7.728, 5.156, 10.482], [10.622, 6.33, 10.639], [6.937, 9.573, 6.761], [0.641, 0.415, 8.544], [2.274, 5.867, 0.506], [8.884, 8.033, 0.629], [7.019, 9.331, 3.987], [5.305, 6.094, 10.467], [4.159, 7.975, 0.576], [10.822, 9.101, 10.33], [4.533, 4.321, 7.195], [5.614, 2.782, 2.898], [1.521, 4.06, 2.181], [5.946, 9.45, 1.657], [9.787, 4.042, 0.804], [0.49, 2.5, 10.284], [8.343, 2.689, 5.675], [4.642, 8.314, 5.593], [5.942, 1.639, 5.875], [5.476, 10.808, 8.743], [10.505, 11.172, 1.193], [10.588, 1.539, 6.166], [7.466, 9.376, 10.251], [3.385, 2.519, 8.677], [9.037, 8.797, 5.371], [1.498, 7.69, 9.947], [3.902, 10.998, 5.114], [5.524, 3.751, 9.414], [5.14, 1.349, 0.659], [2.279, 8.727, 5.268], [9.337, 9.184, 7.978], [3.799, 8.552, 3.055], [4.268, 8.43, 9.29], [8.198, 10.832, 2.079], [5.738, 3.978, 0.647], [3.783, 5.634, 2.738], [3.681, 3.156, 4.995], [5.902, 0.259, 3.191], [0.634, 10.695, 5.551], [8.987, 11.305, 9.837], [2.509, 1.33, 0.273], [10.562, 4.105, 5.249], [9.706, 1.956, 2.462], [10.213, 6.534, 2.747], [5.142, 5.573, 4.944], [0.44, 7.957, 1.137], [3.057, 5.123, 9.313], [9.337, 6.648, 6.869], [1.528, 6.554, 3.076], [7.622, 2.351, 1.129], [10.217, 11.294, 3.879], [2.696, 5.5, 5.531], [9.796, 3.536, 7.757], [7.091, 6.421, 1.67], [3.621, 10.487, 1.177], [2.951, 10.777, 9.641], [0.154, 8.644, 3.757], [7.7, 1.024, 7.687], [3.266, 1.281, 2.656], [0.879, 1.669, 4.116], [8.326, 4.366, 2.839], [8.026, 0.037, 5.249]], "Si": [[0.701, 9.125, 5.197], [0.208, 7.456, 2.65], [4.017, 4.028, 8.699], [4.298, 9.121, 1.668], [3.697, 0.756, 1.191], [9.609, 0.311, 2.435], [2.349, 5.459, 2.05], [11.256, 0.692, 4.919], [4.061, 4.587, 5.672], [4.086, 9.961, 8.833], [7.518, 1.336, 6.083], [3.673, 9.579, 5.81], [6.748, 10.338, 2.762], [8.85, 3.203, 1.831], [0.153, 7.716, 10.865], [6.019, 2.517, 1.368], [9.863, 3.037, 6.223], [7.706, 9.759, 5.386], [9.685, 8.213, 6.758], [6.157, 4.752, 10.591]], "Zr": [[3.397, 6.926, 10.347], [1.967, 1.327, 9.617], [3.621, 7.052, 4.394], [8.873, 6.081, 1.096], [7.636, 10.33, 8.556], [4.581, 1.39, 4.234], [9.237, 9.924, 11.27]]}}, "structure_relaxed_by_dft": {"cubic_cell_side_angstrom": 11.309, "positions_angstrom": {"Ca": [[10.102, 1.58, 8.872], [1.364, 3.835, 4.566], [5.505, 1.605, 8.142], [0.972, 1.754, 1.94], [5.956, 4.998, 2.892], [9.15, 5.708, 4.625], [0.916, 9.575, 8.471], [9.256, 5.456, 8.77], [6.426, 7.823, 0.04], [0.557, 4.427, 11.176]], "O": [[3.299, 9.843, 7.353], [0.019, 8.275, 6.417], [7.72, 5.143, 10.468], [10.573, 6.317, 10.643], [6.943, 9.518, 6.733], [0.614, 0.39, 8.519], [2.261, 5.846, 0.511], [8.893, 8.025, 0.672], [6.988, 9.275, 3.953], [5.286, 6.077, 10.441], [4.13, 7.959, 0.567], [10.794, 9.094, 10.307], [4.549, 4.344, 7.193], [5.595, 2.781, 2.908], [1.527, 4.046, 2.217], [5.918, 9.463, 1.616], [9.783, 4.021, 0.813], [0.473, 2.549, 10.134], [8.304, 2.665, 5.6], [4.654, 8.308, 5.579], [5.909, 1.614, 5.866], [5.49, 10.767, 8.74], [10.5, 11.158, 1.208], [10.538, 1.534, 6.18], [7.511, 9.269, 10.18], [3.391, 2.487, 8.617], [9.038, 8.764, 5.319], [1.472, 7.651, 9.896], [3.865, 10.989, 5.092], [5.511, 3.724, 9.413], [5.111, 1.357, 0.647], [2.288, 8.713, 5.256], [9.394, 9.209, 7.92], [3.791, 8.571, 3.05], [4.251, 8.396, 9.258], [8.188, 10.808, 2.098], [5.738, 3.972, 0.66], [3.795, 5.624, 2.735], [3.668, 3.172, 5.003], [5.878, 0.261, 3.191], [0.621, 10.652, 5.607], [8.929, 11.298, 9.844], [2.45, 1.364, 0.261], [10.527, 4.099, 5.236], [9.689, 1.955, 2.506], [10.206, 6.52, 2.753], [5.153, 5.581, 4.945], [0.458, 7.948, 1.13], [3.026, 5.081, 9.3], [9.279, 6.637, 6.858], [1.541, 6.552, 3.079], [7.611, 2.329, 1.152], [10.231, 11.264, 3.894], [2.7, 5.518, 5.536], [9.687, 3.53, 7.721], [7.072, 6.4, 1.647], [3.576, 10.48, 1.154], [2.954, 10.771, 9.63], [0.177, 8.665, 3.721], [7.703, 1.004, 7.637], [3.241, 1.298, 2.637], [0.924, 1.665, 4.191], [8.319, 4.367, 2.842], [7.997, 0.015, 5.19]], "Si": [[0.712, 9.096, 5.18], [0.22, 7.45, 2.643], [4.011, 4.003, 8.68], [4.269, 9.119, 1.645], [3.654, 0.775, 1.161], [9.601, 0.306, 2.458], [2.352, 5.443, 2.06], [11.248, 0.684, 4.96], [4.068, 4.603, 5.673], [4.081, 9.939, 8.822], [7.492, 1.311, 6.035], [3.672, 9.569, 5.798], [6.723, 10.318, 2.749], [8.842, 3.192, 1.846], [0.141, 7.703, 10.84], [6.005, 2.507, 1.378], [9.801, 3.031, 6.192], [7.692, 9.709, 5.345], [9.676, 8.189, 6.718], [6.147, 4.741, 10.577]], "Zr": [[3.37, 6.896, 10.313], [1.94, 1.332, 9.561], [3.628, 7.057, 4.377], [8.87, 6.065, 1.098], [7.641, 10.283, 8.525], [4.549, 1.403, 4.232], [9.223, 9.912, 11.267]]}}, "run_times": ["melt and quench on the learned potential PET-MAD-S 1.6 (with VASP's single points, to correct its pressure), 6 runs (98 to 101 atoms): 4,847 to 8,104 s each on 4 vCPUs (AMD EPYC, Intel Xeon).", "r²SCAN+rVV10 relaxation in VASP, 6 runs (98 to 101 atoms): 480 to 1,494 s each on 16 vCPUs (AMD EPYC, Intel Xeon).", "r²SCAN response to a field in VASP, 4 runs (98 to 101 atoms): 1,104 to 2,788 s each on 16 vCPUs (AMD EPYC, Intel Xeon).", "r²SCAN+rVV10 force constants in VASP, 4 runs (98 to 101 atoms): 442 to 859 s each on 16 vCPUs (AMD EPYC, Intel Xeon).", "r²SCAN+rVV10 elastic constants in VASP, 6 runs (98 to 101 atoms): 809 to 1,252 s each on 16 vCPUs (AMD EPYC).", "HSE06 levels in VASP, 4 runs (98 to 101 atoms): 145 to 396 s each on 16 vCPUs (AMD EPYC).", "r²SCAN optical spectrum in VASP, 4 runs (98 to 101 atoms): 605 to 781 s each on 16 vCPUs (AMD EPYC, Intel Xeon)."]}